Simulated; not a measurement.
{"material": "amorphous Al₆₁Nb₃₉ oxide", "nominal_atomic_percent": {"Al": 21.11, "Nb": 13.49, "O": 65.4}, "how_its_cells_were_made": "The learned potential PET-MAD-S 1.6 cooled 6 melts of about 99 atoms (starting temperature 3200 to 3800 K) at 71 to 84 K/ps, with its pressure corrected to DFT's, to 45% of their starting temperature, and then to 300 K in a few ps. VASP, in r²SCAN+rVV10 without spin, then relaxed each glass's atoms and volume at 0 K. Springs kept the hot anions from pairing. So fast a quench leaves more disorder than a real glass has, and the composition may really crystallise or unmix.", "cell": "Number 5 of 6. One cell's values scatter about the glass's.", "atoms_in_the_cell": {"Al": 21, "Nb": 13, "O": 64}, "structure": {"method": "A learned potential's quench, last relaxed in r²SCAN+rVV10 by our DFT code.", "cubic_cell_side_angstrom": 10.493, "positions_angstrom": {"Al": [[5.52, 5.41, 6.42], [2.01, 3.06, 1.12], [5.23, 0.84, 7.55], [7.61, 0.8, 8.68], [4.46, 5.39, 1.0], [9.1, 4.67, 4.29], [7.49, 1.82, 3.05], [2.96, 10.4, 1.17], [0.22, 7.03, 8.51], [5.2, 8.89, 9.09], [2.08, 8.9, 8.73], [3.27, 7.75, 0.94], [8.37, 7.68, 3.03], [3.03, 5.83, 8.65], [6.41, 9.89, 5.14], [9.62, 9.63, 9.84], [3.22, 9.78, 6.35], [10.32, 3.41, 6.64], [9.5, 2.0, 0.58], [0.46, 4.21, 9.71], [8.44, 5.22, 7.78]], "Nb": [[0.27, 6.16, 1.43], [4.92, 2.18, 0.96], [1.58, 4.47, 4.38], [8.14, 7.68, 6.04], [7.45, 2.75, 5.9], [3.87, 7.41, 4.05], [7.31, 3.87, 10.15], [5.69, 9.37, 2.09], [10.36, 0.18, 6.57], [2.75, 3.3, 7.19], [7.12, 7.18, 10.45], [10.31, 0.06, 2.75], [2.84, 1.6, 3.88]], "O": [[4.82, 0.25, 0.85], [7.37, 3.81, 8.27], [3.79, 9.15, 8.04], [8.96, 3.82, 0.56], [7.77, 8.75, 4.41], [9.18, 1.65, 2.39], [10.08, 0.19, 0.66], [0.05, 5.26, 3.22], [4.18, 6.64, 2.18], [8.19, 8.67, 10.18], [1.97, 7.13, 8.16], [6.53, 2.7, 1.79], [5.21, 8.36, 0.34], [2.16, 4.26, 8.85], [3.91, 1.98, 7.71], [8.95, 6.68, 1.56], [4.1, 5.12, 7.44], [6.82, 1.49, 7.26], [7.08, 6.17, 6.8], [5.33, 8.99, 3.96], [8.52, 6.42, 4.37], [10.47, 3.48, 4.8], [8.7, 4.35, 6.12], [3.06, 3.2, 5.12], [9.19, 0.08, 8.37], [2.44, 6.08, 4.01], [1.44, 4.73, 6.28], [6.96, 8.95, 6.63], [4.44, 1.42, 3.13], [5.93, 3.77, 5.91], [9.43, 6.73, 7.36], [3.57, 6.32, 10.24], [3.59, 9.04, 2.25], [0.1, 6.0, 9.92], [1.57, 10.01, 7.35], [5.54, 2.8, 9.85], [2.66, 9.19, 10.4], [1.36, 4.68, 0.91], [9.67, 9.03, 6.29], [1.73, 0.32, 2.56], [9.77, 8.84, 2.78], [2.98, 8.39, 5.31], [0.59, 2.58, 0.0], [9.98, 4.17, 8.22], [2.92, 1.62, 0.7], [6.96, 0.14, 2.37], [7.9, 3.35, 3.99], [2.47, 0.52, 5.27], [7.09, 1.11, 4.72], [6.02, 10.43, 8.89], [8.02, 1.81, 10.05], [6.16, 5.3, 0.56], [0.34, 8.62, 9.22], [3.81, 3.8, 1.29], [6.89, 7.84, 1.98], [8.04, 5.76, 9.53], [1.55, 7.43, 1.54], [5.02, 6.41, 5.04], [10.36, 0.42, 4.62], [4.89, 10.46, 6.07], [1.8, 3.0, 2.93], [6.15, 7.43, 8.86], [9.27, 1.88, 6.55], [1.22, 2.27, 7.11]]}}, "density": {"method": "The volume that VASP's r²SCAN+rVV10 gave after the learned potential's quench.", "known_error": "It was 4% from the measured density (root mean square) in 45 oxide glasses and dense films.", "g_per_cm3": 4.02}, "thermal_conductivity": {"method": "Calculated by the harmonic theory of Allen and Feldman, in r²SCAN+rVV10 without spin, by our plane-wave PAW DFT code. That relaxed the cell's atoms again at its volume, to 0.003 eV/Å, and found its force constants by perturbation theory, at 500 eV and Γ. They were interpolated to 4×4×4 wavevectors, with the long-ranged forces of the Born charges. A mode's diffusivity sums its couplings to the others by the heat flux, and we gave that sum's delta function a Gaussian's standard deviation of 1.4 meV, which is four spacings of the lower half of the modes. The modes have Bose–Einstein statistics, and the structure is frozen at every temperature. Anharmonicity, the long free paths of sound waves, any electrons' heat and a film's interfaces are left out.", "known_error": "It usually reads low, and it failed its check on films. For about 55 bulk oxide glasses at room temperature, it gave a median 0.8 of the measured value, and 0.65 to 1.1 for eight in ten. About a quarter of those were measured as diffusivities, which we multiplied by our own heat capacities. For 19 oxide and nitride films the median was 0.8 too, but that range was 0.5 to 1.6, and it predicted the changes between one laboratory's films no better than assuming none. In–Zn and In–Ga–Zn oxides read 0.45 to 0.75, and no oxide of Hf or Zr could be checked. Other temperatures are nearly unchecked, and the cold values can be much lower still, as Si₃N₄'s was at 100 K.", "at_300_k_w_per_m_k": 1.04, "along_x_y_and_z_at_300_k_w_per_m_k": [1.04, 1.08, 1.0], "by_temperature_w_per_m_k": {"100 K": 0.436, "150 K": 0.656, "200 K": 0.824, "250 K": 0.949, "300 K": 1.04, "400 K": 1.16, "500 K": 1.23, "600 K": 1.28}}, "dielectric_response": {"method": "Perturbation theory in r²SCAN+rVV10 by our DFT code, on a shifted 2×2×2 mesh, with the ions' part from the harmonic modes at Γ. One soft mode can dominate that part in a cell.", "known_error": "These weren't themselves checked against measurements. In 356 oxide cells both constants were a median 2% above those of a method in VASP, whose static constant erred by about 25% against measured oxides. That one was 1.6 to 1.8 times too high for five of nine films with much La or Zr, and only 0.4 to 0.6 of the four highest measured constants, those of Nb₂O₅, SrTa₂O₆, LaLuO₃ and a bismuth borate.", "electronic_dielectric_constant": 3.72, "static_dielectric_constant": 12.9, "mean_born_charges_e": {"Al": 3.09, "Nb": 5.39, "O": -2.11}}, "run_times": ["r²SCAN+rVV10 relaxation, perturbation theory with a field and Allen–Feldman sums in our DFT code (98 atoms): 376 s on 16 vCPUs (AMD EPYC)."]}